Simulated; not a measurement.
{"formula": "Sm2CoMnO6", "space_group": "P2_1/c", "property": "band gap", "method": {"name": "HSE06, without phonons or spin–orbit coupling", "program": "our DFT code", "known_error": "In our tests on 44 magnetic insulators of 3d metals, HSE06 missed the measured gap, mostly an edge of absorption, by 0.7 eV on average, and was usually too wide."}, "notes": ["The least direct gap is taken within one spin.", "Real 4f levels can lie within the gap, and absorb light below it.", "Excitations within a partly filled d shell can absorb light far below this gap.", "Coordinates of k are in the reciprocal axes of the conventional cell.", "The remaining notes are on the crystal's structure and ground state.", "Sm is calculated as trivalent, with its 4f electrons held in the core, so their moment and levels are left out. Its PAW file is pslibrary's, regenerated with an added f projector that was set by agreement with VASP.", "Sm's empty 4f level may really lie below the conduction band, and narrow the gap.", "r²SCAN+U can choose the wrong magnetic order, or give one to a crystal that really has none."], "values": {"band_gap_eV": 2.58, "gap_type": "between opposite spins", "valence_top_at": "zone-boundary point k = (0.5, 0.5, −0.5)", "conduction_bottom_at": "zone-boundary point k = (0.5, 0.5, −0.5)", "least_direct_gap_eV": 3.02, "least_direct_gap_at": "zone-boundary point k = (0, 0.5, 0.5)", "sizes_of_the_largest_moments_within_atomic_spheres_μB": {"Mn": 2.74, "Co": 2.56}}, "structure": {"cell": {"a": 5.343, "b": 5.582, "c": 9.304, "beta": 124.99}, "sites": [["Sm", "4e", 0.2339, 0.0622, 0.7495], ["Co", "2a", 0, 0, 0], ["Mn", "2d", 0.5, 0, 0.5], ["O", "4e", 0.1655, 0.1932, 0.4539], ["O", "4e", 0.2601, 0.7146, 0.4497], ["O", "4e", 0.3516, 0.0264, 0.2591]], "relaxed_in": "r²SCAN+U (U = 2.3 eV on Co and 1.7 eV on Mn)", "starting_structure": "a calculated one from the Materials Project"}, "ground_state": {"method": "r²SCAN+U", "program": "our DFT code", "energy_above_hull_meV_per_atom": 0, "band_gap_eV": 1.76, "magnetic_order_without_4f_moments": "ferromagnetic"}, "notes_on_the_results": {"notes": ["The valence top is in the minority spin, and the conduction bottom in the other."]}, "run_times": {"this_property": ["Our DFT code, HSE06 single point with band energies, with its SCF unconverged (20 atoms, 36 k-points, bands at 8 k-points, spin-polarised): 2.0 min on 16 vCPUs (AMD EPYC).", "Our DFT code, HSE06 single point with band energies (20 atoms, 36 k-points, bands at 8 k-points, spin-polarised): 8.3 min on 16 vCPUs (AMD EPYC).", "Together these used 2.7 vCPU-hours."]}}